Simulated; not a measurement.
{"title": "The residual resistivity of Rh (fcc) with Nb on sites of Rh, 2.9 for each 100 of all its sites", "composition, at.%": {"Rh": 97.1, "Nb": 2.9}, "the perfect crystal": "Rh (fcc), Fm-3m (225)", "series": ["The residual resistivity of Rh (fcc) with Nb on sites of Rh", "The residual resistivity of Rh (fcc) with defects, about 3 for each 100 of all the crystal's sites", "The residual resistivity of metals with Nb on sites of the host, about 3 for each 100 of all the crystal's sites"], "method": "The Kubo–Greenwood formula, summed by our own script on the levels and velocities of plane-wave PAW DFT in VASP 6.6.1, in r²SCAN, PBEsol and LDA, all on structures that PBEsol relaxed at 400 eV on 2×2×2 k-points. Each method has one self-consistent run on each cell, on 8 other inequivalent k-points, at 400 eV, with a Gaussian smearing of 0.1 eV and the PBE PAW datasets Nb_pv and Rh. The runs have no spin, and no moments were tried. A periodic cell conducts perfectly by itself, so each one's conductivity, as a mean over directions, was summed with an added scattering rate η of 0.1 to 0.5 eV (a Lorentzian's half width), and fitted to 1/(ρ + aη) + cη. The result is the cells' mean ρ, and the extrapolation is our own. The atoms are at rest, so it leaves out phonons, as well as grain boundaries, surfaces, spin–orbit coupling and localisation beyond the cell.", "structures found by": "Three supercells of different shapes each had 208 Rh sites. In each, 6 random Rh atoms were replaced by Nb. Each cell was shaken and relaxed on the learned potential PET-MAD, and PBEsol then relaxed its atoms and its cell. The disorder is frozen in, and wasn't annealed. We didn't calculate whether the crystal would hold so much, or would hold it in this form, so a real film may instead have other defects, clusters or a second phase.", "our tests": "We compared about 680 of our results with about 3 defects for each 100 sites, in PBEsol, with the dilute limit by another method and program, which they needn't match exactly. In hosts with ample carriers, about 530 defects with no spin gave a median of 0.99 times that limit, with four fifths between 0.78 and 1.22 times, and all between 0.3 and 2.5. Another 70 weak scatterers, whose limit is under 5 µΩ·cm, gave 0.8 to 2.3 times, and 34 that were run with spin 0.2 to 1.9. In semimetals and other hosts with few carriers, 46 gave 0.1 to 3.3 times. That leaves out the cases that we call unresolved and ten whose guests lay in another place, and no larger amount was compared. The functionals share these errors, so their spread is no bound on them.", "lab check": "This method narrowly passed its lab check on crystals. r²SCAN (or PBEsol, for three with moments) was off by a factor of 1.32 on average, where our limit for passing is 1.35, against the measured residual resistivities of 21 crystals with 2 to 26% of vacancies or solutes. It gave 0.6 to 1.3 times the measured value, but 3.5 times for one nitride whose perfect crystal is unstable. It put in the right order all ten pairs that differ only in amount, and whose measured values differ by over 20%. None had interstitials or exchanged atoms, and none was of NiAl, TiN, Ru, Mo, Rh or Ir.", "results": {"r²SCAN": {"the residual resistivity, in µΩ·cm": 7.6, "the same from each cell alone, µΩ·cm": [7.1, 7.5, 8.0], "the same from η of 0.2 to 0.6 eV, µΩ·cm": 8.2, "the same for the perfect crystal, which should give zero, µΩ·cm": 0.3, "states at the Fermi level, per eV and atom": 1.1, "the perfect crystal's states there": 1.1}, "PBEsol": {"the residual resistivity, in µΩ·cm": 7.4, "the same from each cell alone, µΩ·cm": [7.1, 7.3, 7.9], "the same from η of 0.2 to 0.6 eV, µΩ·cm": 8.1, "the same for the perfect crystal, which should give zero, µΩ·cm": 0.3, "states at the Fermi level, per eV and atom": 1.2, "the perfect crystal's states there": 1.2}, "LDA": {"the residual resistivity, in µΩ·cm": 7.4, "the same from each cell alone, µΩ·cm": [7.1, 7.3, 7.9], "the same from η of 0.2 to 0.6 eV, µΩ·cm": 8.1, "the same for the perfect crystal, which should give zero, µΩ·cm": 0.3, "states at the Fermi level, per eV and atom": 1.2, "the perfect crystal's states there": 1.2}}, "the methods' range, as % of their mean": 3, "the resistivity over the number of defects for each 100 of all the sites, µΩ·cm": {"r²SCAN": 2.6, "PBEsol": 2.6, "LDA": 2.6}, "each element's rough share of the states at the Fermi level within the atoms' spheres, in r²SCAN, %": {"Rh": 99, "Nb": 1}, "the relaxed cells, in PBEsol": {"density, g/cm³": 12.6, "the perfect crystal's density, g/cm³": 12.7, "swelling over the perfect crystal with as many sites, % by volume (unsure by 0.5 points or more)": 0.9, "the largest principal strain of any cell against the perfect crystal, at equal volumes, % (unsure by up to 2 points)": 0.1, "rms move of the atoms from their sites, Å": 0.02, "shortest and typical distance from an atom of the first element to the nearest of the second, Å": {"Nb–Nb": [2.9, 4.18], "Nb–Rh": [2.58, 2.65], "Rh–Rh": [2.61, 2.66]}}, "the first cell": {"vectors, Å": [[3.787, -9.462, 9.467], [3.786, -7.575, -11.365], [13.245, 5.676, 0.002]], "atoms, Å": [["Nb", 15.13, -0.01, -3.8], ["Nb", 11.36, -7.56, 7.56], ["Nb", 3.78, -1.98, -1.95], ["Nb", 11.36, 1.89, 1.91], ["Nb", 3.79, 0.17, 0.0], ["Nb", 3.78, -1.97, 1.96], ["Rh", 17.03, -3.78, -9.45], ["Rh", 17.04, -5.7, -7.57], ["Rh", 17.03, -7.57, -5.68], ["Rh", 15.15, -11.36, -3.79], ["Rh", 17.03, -9.47, -3.79], ["Rh", 18.92, -7.58, -3.78], ["Rh", 15.17, -13.21, -1.89], ["Rh", 17.04, -11.35, -1.9], ["Rh", 18.93, -9.47, -1.89], ["Rh", 11.38, -5.67, -9.47], ["Rh", 13.24, -3.77, -9.47], ["Rh", 15.14, -1.9, -9.47], ["Rh", 9.47, -9.47, -7.56], ["Rh", 11.37, -7.58, -7.56], ["Rh", 13.24, -5.68, -7.57], ["Rh", 15.14, -3.8, -7.58], ["Rh", 9.46, -11.36, -5.68], ["Rh", 11.38, -9.47, -5.66], ["Rh", 13.25, -7.57, -5.68], ["Rh", 15.14, -5.68, -5.68], ["Rh", 17.01, -3.8, -5.65], ["Rh", 9.46, -13.24, -3.79], ["Rh", 11.34, -11.34, -3.79], ["Rh", 13.25, -9.47, -3.78], ["Rh", 15.14, -7.58, -3.79], ["Rh", 17.03, -5.69, -3.79], ["Rh", 9.43, -15.11, -1.9], ["Rh", 11.36, -13.24, -1.9], ["Rh", 13.25, -11.36, -1.9], ["Rh", 15.14, -9.46, -1.9], ["Rh", 17.03, -7.58, -1.89], ["Rh", 15.12, -11.31, 0.02], ["Rh", 17.04, -9.47, 0.0], ["Rh", 18.92, -7.57, 0.01], ["Rh", 5.71, -7.55, -9.47], ["Rh", 7.56, -5.67, -9.43], ["Rh", 9.47, -3.78, -9.46], ["Rh", 5.66, -9.47, -7.56], ["Rh", 7.58, -7.58, -7.57], ["Rh", 9.47, -5.68, -7.57], ["Rh", 11.36, -3.78, -7.58], ["Rh", 13.25, -1.89, -7.57], ["Rh", 15.13, -0.01, -7.57], ["Rh", 5.7, -11.37, -5.66], ["Rh", 7.57, -9.47, -5.69], ["Rh", 9.46, -7.58, -5.68], ["Rh", 11.33, -5.69, -5.66], ["Rh", 13.25, -3.79, -5.69], ["Rh", 15.14, -1.88, -5.67], ["Rh", 7.57, -11.36, -3.79], ["Rh", 9.47, -9.47, -3.79], ["Rh", 11.36, -7.58, -3.78], ["Rh", 13.25, -5.68, -3.79], ["Rh", 15.14, -3.79, -3.79], ["Rh", 7.55, -13.22, -1.89], ["Rh", 9.46, -11.36, -1.9], ["Rh", 11.35, -9.46, -1.89], ["Rh", 13.25, -7.57, -1.89], ["Rh", 15.14, -5.68, -1.9], ["Rh", 17.03, -3.79, -1.9], ["Rh", 7.55, -15.12, 0.0], ["Rh", 9.46, -13.24, 0.0], ["Rh", 11.36, -11.36, 0.0], ["Rh", 13.24, -9.46, 0.0], ["Rh", 15.14, -7.57, -0.01], ["Rh", 17.03, -5.69, -0.01], ["Rh", 13.25, -11.35, 1.89], ["Rh", 15.12, -9.46, 1.88], ["Rh", 17.03, -7.57, 1.89], ["Rh", 3.77, -7.58, -7.56], ["Rh", 5.7, -5.68, -7.59], ["Rh", 7.57, -3.77, -7.56], ["Rh", 5.68, -7.58, -5.68], ["Rh", 7.57, -5.66, -5.66], ["Rh", 9.47, -3.79, -5.68], ["Rh", 11.35, -1.9, -5.68], ["Rh", 13.23, 0.0, -5.69], ["Rh", 5.7, -9.49, -3.79], ["Rh", 7.57, -7.58, -3.8], ["Rh", 9.46, -5.69, -3.79], ["Rh", 11.34, -3.82, -3.79], ["Rh", 13.24, -1.91, -3.8], ["Rh", 5.67, -11.36, -1.89], ["Rh", 7.58, -9.47, -1.89], ["Rh", 9.47, -7.58, -1.89], ["Rh", 11.36, -5.68, -1.89], ["Rh", 13.25, -3.8, -1.9], ["Rh", 15.13, -1.9, -1.89], ["Rh", 7.57, -11.35, 0.0], ["Rh", 9.47, -9.47, 0.0], ["Rh", 11.36, -7.57, 0.0], ["Rh", 13.25, -5.68, 0.0], ["Rh", 15.14, -3.81, 0.01], ["Rh", 7.57, -13.25, 1.9], ["Rh", 9.46, -11.36, 1.9], ["Rh", 11.35, -9.46, 1.89], ["Rh", 13.24, -7.57, 1.89], ["Rh", 15.14, -5.68, 1.89], ["Rh", 17.03, -3.78, 1.89], ["Rh", 13.26, -9.46, 3.78], ["Rh", 15.15, -7.57, 3.76], ["Rh", 17.01, -5.68, 3.76], ["Rh", 3.8, -5.7, -5.71], ["Rh", 5.67, -3.79, -5.68], ["Rh", 7.59, -1.91, -5.72], ["Rh", 3.8, -7.58, -3.78], ["Rh", 5.68, -5.68, -3.79], ["Rh", 7.57, -3.79, -3.79], ["Rh", 9.46, -1.9, -3.79], ["Rh", 11.35, -0.01, -3.79], ["Rh", 13.23, 1.89, -3.79], ["Rh", 5.69, -7.58, -1.9], ["Rh", 7.59, -5.71, -1.9], ["Rh", 9.46, -3.79, -1.89], ["Rh", 11.37, -1.95, -1.91], ["Rh", 13.21, -0.03, -1.89], ["Rh", 5.68, -9.46, -0.01], ["Rh", 7.58, -7.58, 0.0], ["Rh", 9.47, -5.68, 0.0], ["Rh", 11.35, -3.79, 0.0], ["Rh", 13.24, -1.91, 0.0], ["Rh", 15.13, -0.01, -0.01], ["Rh", 5.67, -11.33, 1.87], ["Rh", 7.58, -9.46, 1.89], ["Rh", 9.47, -7.57, 1.89], ["Rh", 11.36, -5.68, 1.89], ["Rh", 13.25, -3.79, 1.9], ["Rh", 15.15, -1.92, 1.89], ["Rh", 7.57, -11.35, 3.79], ["Rh", 9.47, -9.46, 3.78], ["Rh", 11.36, -7.57, 3.79], ["Rh", 13.25, -5.68, 3.79], ["Rh", 15.13, -3.79, 3.79], ["Rh", 13.26, -7.57, 5.67], ["Rh", 15.13, -5.65, 5.68], ["Rh", 17.02, -3.78, 5.65], ["Rh", 18.92, -7.57, 3.77], ["Rh", 3.8, -3.8, -3.81], ["Rh", 5.71, -1.88, -3.8], ["Rh", 7.59, 0.0, -3.82], ["Rh", 3.79, -5.7, -1.91], ["Rh", 5.7, -3.8, -1.89], ["Rh", 7.58, -1.89, -1.91], ["Rh", 9.47, -0.01, -1.89], ["Rh", 11.35, 1.89, -1.89], ["Rh", 13.23, 3.79, -1.91], ["Rh", 3.79, -7.57, -0.01], ["Rh", 5.7, -5.69, 0.02], ["Rh", 7.58, -3.81, 0.0], ["Rh", 9.45, -1.9, 0.0], ["Rh", 11.32, -0.02, 0.02], ["Rh", 13.23, 1.87, -0.01], ["Rh", 5.68, -7.57, 1.89], ["Rh", 7.59, -5.7, 1.89], ["Rh", 9.47, -3.79, 1.89], ["Rh", 11.35, -1.9, 1.89], ["Rh", 13.23, -0.04, 1.89], ["Rh", 5.68, -9.47, 3.78], ["Rh", 7.55, -7.56, 3.75], ["Rh", 9.47, -5.68, 3.78], ["Rh", 11.36, -3.77, 3.77], ["Rh", 13.24, -1.89, 3.79], ["Rh", 15.13, -0.01, 3.79], ["Rh", 5.66, -11.36, 5.67], ["Rh", 7.57, -9.46, 5.67], ["Rh", 9.46, -7.57, 5.67], ["Rh", 11.36, -5.67, 5.68], ["Rh", 13.25, -3.79, 5.68], ["Rh", 15.13, -1.89, 5.67], ["Rh", 13.26, -5.67, 7.57], ["Rh", 15.17, -3.74, 7.56], ["Rh", 1.88, -3.79, -1.89], ["Rh", 5.67, -0.02, -1.91], ["Rh", 3.78, -3.81, 0.0], ["Rh", 5.66, -1.89, 0.0], ["Rh", 7.56, -0.01, 0.01], ["Rh", 9.46, 1.9, 0.0], ["Rh", 11.37, 3.79, -0.01], ["Rh", 3.78, -5.7, 1.91], ["Rh", 5.69, -3.8, 1.89], ["Rh", 7.56, -1.93, 1.93], ["Rh", 9.44, -0.01, 1.9], ["Rh", 3.79, -7.57, 3.79], ["Rh", 5.68, -5.68, 3.79], ["Rh", 7.57, -3.79, 3.79], ["Rh", 9.46, -1.9, 3.79], ["Rh", 11.35, -0.01, 3.8], ["Rh", 5.69, -7.57, 5.68], ["Rh", 7.57, -5.65, 5.65], ["Rh", 9.47, -3.79, 5.68], ["Rh", 11.36, -1.92, 5.7], ["Rh", 5.69, -9.47, 7.57], ["Rh", 7.58, -7.56, 7.56], ["Rh", 9.46, -5.66, 7.57], ["Rh", 1.91, -1.87, 0.02], ["Rh", 5.71, 1.93, 0.03], ["Rh", 1.87, -3.8, 1.88], ["Rh", 5.68, 0.0, 1.9], ["Rh", 3.78, -3.8, 3.8], ["Rh", 3.79, -5.7, 5.7], ["Rh", 3.78, -7.55, 7.58], ["Rh", 0.01, 0.0, 0.0]]}, "run_times": ["relaxations with the learned potential PET-MAD, and not DFT, 4 runs (208 atoms): 19 to 39 s each on 4 vCPUs (AMD EPYC, Intel Xeon).", "PBEsol relaxation, in VASP, 4 runs (208 atoms): 1,520 to 2,975 s each on 32 vCPUs (AMD EPYC, Intel Xeon).", "r²SCAN single point with optical matrix elements, in VASP, 6 runs (208 atoms): 2,583 to 6,592 s each on 32 vCPUs (AMD EPYC, Intel Xeon).", "PBEsol single point with optical matrix elements, in VASP, 6 runs (208 atoms): 1,540 to 6,103 s each on 32 vCPUs (AMD EPYC, Intel Xeon).", "LDA single point with optical matrix elements, in VASP, 6 runs (208 atoms): 1,987 to 7,290 s each on 32 vCPUs (AMD EPYC, Intel Xeon)."]}